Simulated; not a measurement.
{"formula": "TiVCu4Zn2", "space_group": "P4/mmm", "property": "Bader charges", "method": {"name": "r²SCAN, with Bader's analysis of the density", "program": "our DFT code", "known_error": "In our tests on over 100 crystals, our DFT code's and VASP's mean charges of an element differed by 0.01 e in the median, and by about 0.3 e at most, in perchlorates, where our DFT code's match a calculation with all the electrons."}, "notes": ["A Bader charge is not an oxidation state: in a salt it's usually smaller, and in an alloy it also counts how the atoms share the space.", "Our own script averages the atoms' charges, and gives any maximum of the density on a bond between two like atoms of a non-metal or metalloid to those atoms.", "Electrons between the atoms, as in an electride, count as an atom's unless the density has a maximum there.", "The remaining notes are on the crystal's structure and ground state.", "r²SCAN can give a metal moments that are too large, or that the real one lacks, and can choose the wrong order."], "structure": {"cell": {"a": 4.179, "c": 5.89}, "sites": [["Ti", "1a", 0, 0, 0], ["V", "1d", 0.5, 0.5, 0.5], ["Cu", "4i", 0, 0.5, 0.253], ["Zn", "1b", 0, 0, 0.5], ["Zn", "1c", 0.5, 0.5, 0]], "relaxed_in": "r²SCAN", "starting_structure": "a calculated one from the Open Quantum Materials Database"}, "values": {"mean_charges_e": {"Ti": 1.37, "V": 1.03, "Cu": -0.58, "Zn": -0.05}, "mean_basin_volumes_Å3": {"Ti": 10.1, "V": 10.8, "Cu": 14.0, "Zn": 13.0}}, "ground_state": {"method": "r²SCAN", "program": "our DFT code", "energy_above_hull_meV_per_atom": 54, "magnetic_order": "antiferromagnetic"}, "run_times": {"this_property": ["Our DFT code, r²SCAN single point with Bader charges (16 atoms, 432 k-points, spin-polarised): 55 s on 16 vCPUs (AMD EPYC)."]}}